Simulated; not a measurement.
{"formula": "RbEuBi", "space_group": "P4/nmm", "property": "refractive index and optical absorption", "method": {"name": "r²SCAN+rVV10 by independent particles, moved to HSE06's gap, without excitons, local fields, phonons or spin–orbit coupling", "program": "dft", "known_error": "In our test on PbTe, whose gap spin–orbit coupling nearly closes, this method falsely made it a solar cell of 28% efficiency."}, "notes": ["Spin–orbit coupling, which is left out, may change the gap and this spectrum.", "The onsets share the error of HSE06's gap. In our tests on three rock-salt chalcogenides of divalent europium, HSE06's gap was 1 to 1.5 eV narrower than the measured one, and we have no test on its other compounds.", "The remaining notes are on the crystal's structure and ground state.", "r²SCAN can make the volume of a compound of divalent Eu 5% too small.", "r²SCAN puts europium's filled 4f states too high, so the real gap may be much wider than r²SCAN's.", "The ground state's two gaps alone don't show whether spin–orbit coupling has inverted the bands.", "With spin–orbit coupling a gap in r²SCAN+rVV10 is usually too narrow, unless the bands are inverted, so it needn't be nearer the real one than the gap without.", "r²SCAN+rVV10 can choose the wrong magnetic order, or give one to a crystal that really has none."], "caution": "Some of these results are doubtful; see the notes after them.", "structure": {"origin_choice": 2, "cell": {"a": 5.545, "c": 8.737}, "sites": [["Rb", "2c", 0.25, 0.25, 0.3675], ["Eu", "2a", 0.75, 0.25, 0], ["Bi", "2c", 0.25, 0.25, 0.7919]], "relaxed_in": "r²SCAN+rVV10", "starting_structure": "a calculated one, made by putting other elements into a structure from the Materials Project or the Crystallography Open Database and relaxing it with the learned potential PET-OMat"}, "values": {"refractive_index_at_long_wavelengths": 2.61, "electronic_permittivity": 6.8, "refractive_index_at_589_nm": 2.66, "refractive_index_at_589_nm_by_polarisation": {"across c": 2.65, "along c": 2.68}, "birefringence_at_long_wavelengths": 0.166, "birefringence_at_589_nm": 0.035, "abbe_number": null, "onset_of_direct_absorption_at_1_per_μm_eV": 1.3, "onset_above_band_gap_eV": 0.08, "onset_of_direct_absorption_at_10_per_μm_eV": 1.56, "direct_absorption_at_589_nm_per_μm": 7.1, "efficiency_of_an_ideal_solar_cell_0.5_μm_thick_by_direct_absorption_percent": 30.6}, "ground_state": {"method": "r²SCAN+rVV10", "program": "dft", "energy_above_hull_meV_per_atom": 15, "magnetic_order": "ferromagnetic", "kind_of_order_is_decided_in_this_method": false}, "notes_on_the_results": {"notes": ["Spin–orbit coupling takes much of r²SCAN+rVV10's gap, so this spectrum, which lacks it, may be far from the real one.", "Every transition is moved up by 0.92 eV, which makes the least direct gap 1.27 eV, as in HSE06. The band gap in HSE06 is 1.22 eV, and without phonons nothing is absorbed between the two.", "The transition across r²SCAN+rVV10's least direct gap, at M, is weak: its Kane energy 2|p|²/m is 0.04 eV, as a mean over polarisations (0.07 across c and 0.00 along c). Several states lie at each end, and the Kane energy is summed over those at one end. The first transition at that point whose mean Kane energy is 1 eV or more lies 1.17 eV higher.", "The polarisations' onsets lie close together: their spread, from where one reaches 1 per μm to where all do, is 0.02 eV.", "Up to 8 eV, the mean ε₂, smoothed by 0.1 eV, has peaks of 3.8 at 1.6 eV, 12 at 4.2 eV and 2.8 at 7.4 eV.", "Light of 589 nm lies above the direct gap, so the index there is the real part of a complex one, which we haven't tested and which can change fast with the wavelength. The mean index rises by 0.3763 from 656 to 486 nm, for an Abbe number of 4.4, which doesn't count, since the crystal absorbs at or near those wavelengths.", "Sunlight (AM1.5G) offers 39.0 mA/cm² above the band gap of 1.22 eV, of which a film 500 nm thick on a mirror, with no reflection at its front, absorbs 36.0. With only the radiative loss of a perfect absorber with that gap, a film's efficiency would be 30.6%. That is as uncertain as the absorption near the edge.", "The shift exceeds the gap that it corrects, so the strength of the absorption near the edge is uncertain. Where that absorption is strong, the index is uncertain too, even at long wavelengths. In a magnet one shift for all transitions is crude, and those within an ion's own shell, which colour many such crystals, are missing. With Bi, spin–orbit coupling could lower the edge by anything from almost nothing to about 1.2 eV, and no value from this spectrum is corrected for that. If p, d or f levels of Bi form a band edge, spin–orbit coupling mixes them, which can brighten a weak or forbidden transition, though not one that parity forbids. r²SCAN+rVV10 misplaces the f levels of Eu, so the transitions from or to them are unreliable.", "The remaining notes are on the crystal's structure and ground state.", "The magnetic order is undecided, since the lowest states are too close to rank with confidence.", "The gap depends on the order: in r²SCAN+rVV10 and on the same k-points, another state, with opposed spins and no net moment, has a gap that is 0.06 eV wider."]}, "run_times": {"this_property": ["HSE06 single point with band energies (6 atoms, 32 k-points, bands at 3 k-points, spin-polarised): 39 s on 16 vCPUs (Intel Xeon).", "r²SCAN+rVV10 single point with independent-particle optics (6 atoms, 200 k-points, 100-point k-mesh for the optics, 117 bands, k·p interpolation between the k-points, spin-polarised): 1.8 min on 4 vCPUs (Intel Xeon).", "r²SCAN+rVV10 single point with independent-particle optics (6 atoms, 200 k-points, 1 k-point for the optics, 34 empty bands, spin-polarised): 2.5 min on 4 vCPUs (Intel Xeon).", "Together these used 27 vCPU-minutes."]}}